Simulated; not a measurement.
{"formula": "FeSiP6", "space_group": "C2/m", "property": "relaxed structure and formation energy", "method": {"name": "r²SCAN", "program": "dft", "known_error": "On compounds other than oxides and halides in our tests, it missed measured formation enthalpies by 0.06 eV per atom and volumes by 1.6% on average. Its competing phases and elements may have used any of our builds. Put on one zero, their energies agreed within 0.13 meV per atom in nine of ten, but about one magnetic run in fifty ended in another state."}, "notes": ["A learned potential took the relaxation's first steps, and DFT finished it. No distortion of lower symmetry was looked for, except any that an order of spins or orbitals brings, so the crystal may be unstable against one.", "The hull is built from a list of measured and predicted phases of these elements, in the same method. Most of those were relaxed by a learned potential and then loosely by DFT, which in a few left the potential's cell as it was.", "In our tests the cohesive energies of 22 transition metals missed by 0.4 eV per atom on average, and a compound carries its elements' errors in proportion.", "The states at the Fermi level are averaged over about 0.1 eV.", "A label such as P1 counts that element's sites, in the structure's order.", "Our list of phases has no other structure of this formula, so none was compared.", "r²SCAN puts the magnetic metals Cr, Fe and Co too low in energy beside many of their compounds, so one that has been made can seem unstable, most of all where that element is among its competing phases. In our tests, the formation energies of CoSb, Co₂P, Zr₂Co, HfCo₂, FeGe, FeSi and Cr₃Si lay about 0.1 to 0.2 eV per atom above measured ones, but those of Pt's alloys with Cr or Fe (CrPt₃, FePt, FePt₃ and Fe₃Pt) lay about as far below."], "values": {"formation_energy_eV_per_atom": -0.227, "energy_above_hull_meV_per_atom": 53, "cohesive_energy_eV_per_atom": 3.93, "band_gap_eV": 0.0, "states_at_fermi_level_per_eV_per_atom": 0.02, "unenhanced_sommerfeld_coefficient_mJ_per_K2_per_mol_of_atoms": 0.06, "density_g_per_cm3": 3.64, "volume_Å3_per_atom": 15.37, "magnetic_order": "none", "dimensions_of_bonding": 3, "is_polar": false, "nearest_neighbours_Å": {"Fe–P": 2.2, "P–P": 2.2, "Si–P": 2.35}, "neighbours": {"Fe": "6 P (2 at 2.20, 2 at 2.21 and 2 at 2.26 Å) [FeP₆ octahedron, angles 82 to 98°]", "Si": "6 P (2 at 2.35, 2 at 2.40 and 2 at 2.41 Å) [SiP₆ octahedron, angles 81 to 99°]", "P1": "2 P at 2.20 and 2.34 Å and 2 Si at 2.35 Å", "P2": "2 P at 2.20 and 2.34 Å and 2 Fe at 2.26 Å", "P3": "1 Fe at 2.20 Å, 2 P at 2.22 and 2.31 Å and 1 Si at 2.41 Å", "P4": "2 P at 2.20 and 2.33 Å, 1 Fe at 2.21 Å and 1 Si at 2.40 Å"}, "shortest_distances_of_other_pairs_Å": {"Fe–Si": 3.94, "Fe–Fe": 3.95, "Si–Si": 3.95}, "lowest_mixture_of_other_formulas": [{"formula": "FeP4", "space_group": "C2/c", "share_of_atoms": 0.625, "formation_energy_eV_per_atom": -0.353, "structure_is_from": "the Materials Project"}, {"formula": "SiP2", "space_group": "Pbam", "share_of_atoms": 0.375, "formation_energy_eV_per_atom": -0.158, "structure_is_from": "the Materials Project"}], "energy_above_that_mixture_meV_per_atom": 53}, "structure": {"cell": {"a": 11.136, "b": 7.909, "c": 7.878, "beta": 134.86}, "sites": [["Fe", "4e", 0.25, 0.25, 0], ["Si", "4f", 0.25, 0.25, 0.5], ["P", "4i", 0.1382, 0, 0.2712], ["P", "4i", 0.1575, 0, 0.0121], ["P", "8j", 0.0152, 0.3598, 0.8692], ["P", "8j", 0.1385, 0.1474, 0.6524]], "relaxed_in": "r²SCAN", "before_relaxation": {"source": "a calculated one from the Alexandria database", "space_group": "C2/m", "cell": {"a": 11.166, "b": 7.932, "c": 7.903, "beta": 134.83}, "sites": [["Fe", "4e", 0.25, 0.25, 0], ["Si", "4f", 0.25, 0.25, 0.5], ["P", "4i", 0.1375, 0, 0.2708], ["P", "4i", 0.1575, 0, 0.0116], ["P", "8j", 0.0153, 0.3592, 0.8696], ["P", "8j", 0.1388, 0.147, 0.6527]]}}, "notes_on_the_results": {"notes": ["Through its 6 P, Fe shares corners with 2 Fe (Fe–P–Fe 122°) and 4 Si. Through its 6 P, Si shares corners with 4 Fe and 2 Si (Si–P–Si 114°).", "The formation energy is relative to ferromagnetic bcc Fe, diamond Si and black P (measured enthalpies usually start from red P or else from white P, which lies higher).", "The relaxed crystal is itself among the listed phases, one from Alexandria.", "No lower state came from starting with parallel or opposed spins.", "It has no gap, as the valence and conduction bands overlap, by at least 0.22 eV."]}, "run_times": {"relaxation_and_ground_state": ["The learned potential PET-OMat, first guess at the structure, which DFT may not use (16 atoms): 8 s on 4 vCPUs (Intel Xeon).", "r²SCAN single point, 2 runs (16 atoms): 10 s (5×5×5 k-mesh, light settings) and 14 s (32 k-points, spin-polarised) on 4 vCPUs (AMD EPYC).", "r²SCAN single point, 8 runs: from 8 s (16 atoms, 5×5×5 k-mesh, spin-polarised, light settings) to 21 s (32 atoms, 54 k-points, spin-polarised, light settings) on 16 vCPUs (AMD EPYC), summing to 1.7 min.", "r²SCAN relaxation (16 atoms, 180 k-points, 5 steps): 13 s on 16 vCPUs (AMD EPYC).", "r²SCAN single point with band energies, 2 runs (16 atoms, 192 k-points): 8 s (bands at 10 k-points) and 25 s (bands at 234 k-points) on 16 vCPUs (AMD EPYC).", "Together these used 42 vCPU-minutes."]}}